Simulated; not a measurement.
{"formula": "CuSbS2", "space_group": "Pnma", "property": "point defect", "of": {"defect": "interstitial Sb"}, "method": {"name": "HSE06 supercell at one k-point, with the atoms held where r²SCAN+rVV10 left them after a search in PBEsol, and corrected for its size", "program": "VASP 6.6.1, with our DFT code for the band gap and the permittivities, and pydefect 0.10.1 for the correction", "known_error": "This sort of defect wasn't checked systematically, but donors' levels deeper than 0.1 eV were 0.3 eV from measured ones on average, and anion vacancies' 0.5 eV."}, "notes": ["Charges from +3 to −1 were calculated, in a supercell of 64 atoms whose images lie 9.7 Å apart. There, at one mean-value k-point, away from Γ, VASP relaxed 20 defect structures with PBEsol, and then, with r²SCAN+rVV10, the best at each charge that the defect held. A relaxation stops, often at its first step in the second functional, once it is predicted to gain under 4 meV more in the first or 8 meV in the second, and that gain is counted. One that runs out of steps may have up to 50 meV left. The size correction (after Kumagai and Oba) uses a static permittivity of 15 to 38 by axis.", "Only its likeliest places were calculated, so a lower one may have been missed. Only the nearest neighbours are listed, so longer bonds may be left out.", "The remaining notes are on the crystal's structure and ground state.", "r²SCAN+rVV10 puts Cu's and Ag's filled d levels too high, so such a compound's gap is typically 0.6 to 1.1 eV too narrow, and can close."], "caution": "The crystal's structure or ground state is in some doubt; see the notes after the results.", "values": {"host_band_gap_eV": 1.62, "stable_charges": [3, 1, -1], "further_charges_may_be_stable": true, "transition_levels": [{"charges": "+3/+1", "above_valence_band_eV": 0.5, "below_conduction_band_eV": 1.12}, {"charges": "+1/-1", "above_valence_band_eV": 0.85, "below_conduction_band_eV": 0.76}]}, "structure": {"cell": {"a": 6.045, "b": 3.772, "c": 14.41}, "sites": [["Cu", "4c", 0.2458, 0.25, 0.1736], ["Sb", "4c", 0.2738, 0.25, 0.9364], ["S", "4c", 0.1216, 0.25, 0.3224], ["S", "4c", 0.378, 0.25, 0.5986]], "relaxed_in": "r²SCAN+rVV10", "starting_structure": "a measured one from the Crystallography Open Database"}, "ground_state": {"method": "r²SCAN+rVV10", "program": "our DFT code", "energy_above_hull_meV_per_atom": 2, "magnetic_order": "none"}, "notes_on_the_results": {"notes": ["VASP then ran HSE06 on five of the defect's structures and on the perfect cell, with the atoms held. Those are the states that were stable in r²SCAN or might become so, and the hybrid hasn't tested any other charge. The valence-band top is the perfect cell's highest level, moved by r²SCAN's step from its k-point to the true top, and the gap of 1.6 eV is HSE06's by our DFT code. These values leave out spin–orbit coupling, which hardly changes the ground state's gap.", "As the Fermi level rises through the gap, the defect's charge goes from +3 to +1, then −1. (+3/+1) lies 0.50 eV above the valence-band top and 1.12 eV below the conduction-band bottom. It takes more than one electron at once (negative U), and there the charge +2 lies 0.40 eV higher. (+1/−1) lies 0.85 eV above the valence-band top and 0.76 eV below the conduction-band bottom. It takes more than one electron at once (negative U), and there the charge 0 lies 0.13 eV higher.", "Counting from the valence-band top, the study from r²SCAN+rVV10's energies, in the same gap, has (+3/+1) at 0.62 eV; (+1/−1) at 0.92 eV.", "At a charge of +3, it has 4 Cu at 2.67 to 3.01 Å and 6 S at 2.67 to 2.98 Å, and one Sb atom has moved 0.8 Å away from it. At a charge of +1, it has 3 S at 2.50 to 2.88 Å, 2 Cu at 2.79 to 2.85 Å and 1 Sb at 2.83 Å, and one S atom has moved 0.9 Å away from it. At a charge of −1, it has 3 S at 2.53 to 2.79 Å, 1 Sb at 2.81 Å and 1 Cu at 2.94 Å, and one Sb atom has moved 1.4 Å away from it.", "The search stops at a charge of +3, though the defect has more electrons to lose. So a level may be missing where the Fermi level is low. Not every starting structure settled in the search for a distortion that traps an electron at a charge of +3, so a lower state at a charge of +2 may have been missed.", "The remaining notes are on the crystal's structure and ground state.", "Learned potentials relaxed some other structures of this formula and put them higher, and DFT didn't calculate them, so one may still be lower."]}, "run_times": {"this_property": ["Our DFT code, r²SCAN single point, 2 runs (16 atoms): 13 s (30 k-points) and 25 s (120 k-points) on 4 vCPUs (Intel Xeon).", "Our DFT code, r²SCAN single point with band energies (16 atoms, 30 k-points, bands at 56 k-points): 8 s on 16 vCPUs (AMD EPYC).", "Our DFT code, r²SCAN single point with band energies, 5 runs (16 atoms): from 12 s (30 k-points, bands at 15 k-points) to 23 s (30 k-points, bands at 29 k-points) on 4 vCPUs, summing to 89 s.", "Our DFT code, HSE06 single point with band energies (16 atoms, 64 k-points, bands at 4 k-points): 4.4 min on 16 vCPUs (AMD EPYC).", "Our DFT code, r²SCAN DFPT Γ-point phonons, permittivity and Born charges with their ground state (16 atoms, 80 k-points, further k-points of its own for the field's response): 1.9 min on 16 vCPUs (AMD EPYC).", "pydefect, finite-size charge corrections, 26 runs: 2 to 4 s each on 4 vCPUs, summing to 68 s.", "Its runs, timed or not, include those on the perfect crystal, and the semilocal search for the defect's structures."]}}